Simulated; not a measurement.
{"formula": "FeV2Se4", "space_group": "C2/m", "property": "altermagnetism and spin splitting", "method": {"name": "r²SCAN", "program": "dft", "known_error": "Its classing of a given order agreed with a second analysis for all 137 antiferromagnets in our tests, so it is as sure as the calculated order and structure."}, "notes": ["These values belong to the calculated collinear order, which may well not be the real one, and another order would have others.", "The remaining notes are on the crystal's structure and ground state.", "r²SCAN can give a metal moments that are too large, or that the real one lacks, and can choose the wrong order."], "caution": "The crystal's structure or ground state is in some doubt; see the notes after the results.", "structure": {"cell": {"a": 13.112, "b": 3.661, "c": 6.394, "beta": 118.18}, "sites": [["Fe", "2a", 0, 0, 0], ["V", "4i", 0.2514, 0, 0.2862], ["Se", "4i", 0.1153, 0, 0.4535], ["Se", "4i", 0.366, 0, 0.0299]], "relaxed_in": "r²SCAN", "starting_structure": "a calculated one from the Materials Project"}, "values": {"is_altermagnet": false, "largest_spin_moment_within_a_sphere_μB": 3.48}, "ground_state": {"method": "r²SCAN", "program": "dft", "energy_above_hull_meV_per_atom": 37, "magnetic_order": "antiferromagnetic"}, "notes_on_the_results": {"notes": ["In the calculated order, spins are opposed in all of the Fe–V pairs at 2.92 Å and in half of the V–V pairs at 3.31 Å. The real crystal's pattern can be another.", "It isn't an altermagnet, since a translation takes one spin's atoms to the other's, which makes the two spins' bands the same at every k-point. None of the orders that were searched is one.", "The remaining notes are on the crystal's structure and ground state.", "Another structure of this formula, one from the Materials Project in space group Cm, lies 12 meV per atom below the crystal.", "In its magnetic order, a distortion strains the crystal by up to 1.2% and shifts atoms by up to 0.05 Å, which is averaged out in the structure that is given.", "The ground state's bands, in r²SCAN, touch or overlap only slightly, and that functional can close a real gap."]}}